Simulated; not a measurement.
{"formula": "Ca2MgNpN4", "space_group": "I4/mmm", "property": "magnetic ground state among collinear orders", "method": {"name": "r²SCAN", "program": "dft", "known_error": "On compounds of Ce, Yb and the actinides in our tests, it told rightly whether a magnet has a net moment or is an antiferromagnet in 29 of 41, and gave moments to 30 of 43 that have no magnetic order."}, "notes": ["The moments are spins alone, and a site's is that within a sphere whose radius is about 0.4 of its atom's shortest bond.", "A label such as N2 counts that element's sites, in the structure's order.", "The values with spin–orbit coupling rest on a further run, with no atom moved and the spins started along c. All the others leave it out. A small change in an actinide's spin doesn't show that the coupling matters little.", "A partly filled 5f shell has several states in r²SCAN, and a calculation can end in one that is up to 0.1 eV per atom above the lowest, with another gap and another ranking of the magnetic orders.", "The moments on neptunium are the spins alone, without the orbital moment, which opposes the spin and is usually as large or larger. The real moments on neptunium, and their order, may be quite different, or they may vanish.", "The fillings of the 5f orbitals in these states weren't compared, so some of the difference between them may not be a coupling of the spins.", "r²SCAN puts the filled 5f levels of neptunium too high and the empty ones too low, so the real gap may be much wider than r²SCAN's.", "With spin–orbit coupling a gap in r²SCAN is usually too narrow, so it needn't be nearer the real one than the gap without."], "caution": "Some of these results are doubtful; see the notes after them.", "structure": {"cell": {"a": 4.66, "c": 10.164}, "sites": [["Ca", "4d", 0, 0.5, 0.25], ["Mg", "2a", 0, 0, 0], ["Np", "2b", 0, 0, 0.5], ["N", "4c", 0, 0.5, 0], ["N", "4e", 0, 0, 0.3046]], "relaxed_in": "r²SCAN", "starting_structure": "a calculated one, made by putting other elements into a structure from the Materials Project or the Crystallography Open Database and relaxing it with the learned potential PET-OMat"}, "values": {"magnetic_order": "antiferromagnetic", "kind_of_order_is_decided_in_this_method": true, "net_moment_μB_per_formula_unit": 0.0, "site_moments_μB": {"Np": [1.04, -1.04], "N2": [0.05, -0.05]}, "with_spin_orbit": {"sizes_of_spin_moments_μB": {"Np": 0.98}}, "without_it_on_the_same_k_points": {"sizes_of_spin_moments_μB": {"Np": 1.04}}, "list_of_orders": [{"order": "the ground state's order (spins opposed in all of the Np–Np pairs at 4.66 Å and half at 6.05 Å)", "energy_meV_per_magnetic_atom": -23}, {"order": "spins opposed in half of the Np–Np pairs at 4.66 Å and half at 6.05 Å", "energy_meV_per_magnetic_atom": -10.8}, {"order": "parallel spins", "energy_meV_per_magnetic_atom": 0}, {"order": "spins opposed in none of the Np–Np pairs at 4.66 Å and all at 6.05 Å", "energy_meV_per_magnetic_atom": 3.4}]}, "ground_state": {"method": "r²SCAN", "program": "dft", "energy_above_hull_meV_per_atom": 46}, "notes_on_the_results": {"notes": ["By their coarse meshes of k-points, the list's energies can be several meV off.", "Spins are opposed in all of the Np–Np pairs at 4.66 Å and in half at 6.06 Å. The spins form alternating (110) layers, 3.3 Å apart. The pairs that N bridges at over 140° are Np–N–Np at 4.66 Å (180°), all opposed.", "This is the lowest state found from five collinear starts. The list's distances and energies, per Np, are from rougher runs with fewer k-points, on the structure relaxed from parallel spins. With the two compared states relaxed and with the full k-points, this state lies 23 meV per Np below parallel spins. The list leaves out the state without moments, which lies at +569."]}}